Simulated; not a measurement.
{"formula": "Cu2CdGeS4", "space_group": "Pmn2_1", "property": "infrared spectrum", "method": {"name": "r²SCAN, from the harmonic vibrations at Γ and the Born charges", "program": "dft", "known_error": "In our tests of r²SCAN on 200 measured infrared and Raman lines of 41 crystals, half of the frequencies were within 1.6% and nine in ten within 7%, soft ones worst, but no intensity was compared with a measurement."}, "notes": ["By symmetry, the optical modes are 10A2, seen in Raman spectra alone; and 13A1 + 9B1 + 13B2, seen in both Raman and infrared spectra.", "The lines are at their harmonic, transverse frequencies. Stability away from Γ wasn't calculated. Only some are described one by one, mostly the strongest. Intensities are areas, averaged over directions and for a mole of the formula as it's written. A relative one has the largest as 100, and is null where symmetry forbids the line. Brackets give the direction of the field that is absorbed. Only the main shares of the kinetic energy are given. A line with no motion named may still stretch bonds.", "The remaining notes are on the crystal's structure and ground state.", "r²SCAN puts Cu's and Ag's filled d levels too high, so such a compound's gap is typically 0.6 to 1.1 eV too narrow, and can close."], "structure": {"cell": {"a": 7.698, "b": 6.536, "c": 6.294}, "sites": [["Cu", "4b", 0.2492, 0.172, 0], ["Cd", "2a", 0, 0.3423, 0.4983], ["Ge", "2a", 0, 0.6776, 0.9958], ["S", "2a", 0, 0.3451, 0.9027], ["S", "2a", 0, 0.7047, 0.3523], ["S", "4b", 0.2304, 0.8449, 0.8629]], "relaxed_in": "r²SCAN", "starting_structure": "a measured one from the Crystallography Open Database"}, "values": {"infrared_active_lines": 35, "strongest_line_cm-1": 365, "its_intensity_km_per_mol": 257, "total_intensity_km_per_mol": 1615, "highest_polar_longitudinal_frequency_cm-1": 396, "lines": [{"frequency_cm-1": 49, "symmetry": "A2", "relative_intensity": null, "raman_active": true, "kinetic_energy": "Cd 68%, S 17%"}, {"frequency_cm-1": 244, "symmetry": "A1 (∥ c)", "relative_intensity": 39, "raman_active": true, "kinetic_energy": "S 83%", "motion": "stretches Cu–S"}, {"frequency_cm-1": 248, "symmetry": "B1 (∥ a)", "relative_intensity": 58, "raman_active": true, "kinetic_energy": "S 74%, Cu 18%", "motion": "stretches Cu–S"}, {"frequency_cm-1": 262, "symmetry": "A1 (∥ c)", "relative_intensity": 78, "raman_active": true, "kinetic_energy": "S 82%"}, {"frequency_cm-1": 269, "symmetry": "B2 (∥ b)", "relative_intensity": 71, "raman_active": true, "kinetic_energy": "S 78%"}, {"frequency_cm-1": 365, "symmetry": "B1 (∥ a)", "relative_intensity": 100, "raman_active": true, "kinetic_energy": "S 74%, Ge 26%", "motion": "stretches Ge–S"}, {"frequency_cm-1": 367, "symmetry": "A1 (∥ c)", "relative_intensity": 35, "raman_active": true, "kinetic_energy": "S 74%, Ge 26%", "motion": "stretches Ge–S"}, {"frequency_cm-1": 367, "symmetry": "B2 (∥ b)", "relative_intensity": 28, "raman_active": true, "kinetic_energy": "S 71%, Ge 29%", "motion": "stretches Ge–S"}, {"frequency_cm-1": 373, "symmetry": "A1 (∥ c)", "relative_intensity": 56, "raman_active": true, "kinetic_energy": "S 75%, Ge 24%", "motion": "stretches Ge–S"}, {"frequency_cm-1": 388, "symmetry": "B2 (∥ b)", "relative_intensity": 45, "raman_active": true, "kinetic_energy": "S 74%, Ge 26%", "motion": "stretches Ge–S"}], "all_absorbing_lines_cm-1": [60, 61, 69, 75, 77, 81, 93, 100, 109, 109, 129, 145, 152, 153, 162, 170, 244, 248, 253, 259, 262, 269, 275, 284, 285, 291, 295, 295, 337, 337, 365, 367, 367, 373, 388], "their_relative_intensities": [0, 3, 0, 1, 0, 1, 1, 0, 0, 0, 0, 8, 0, 10, 3, 0, 39, 58, 0, 22, 78, 71, 10, 2, 8, 13, 8, 13, 0, 15, 100, 35, 28, 56, 45]}, "ground_state": {"method": "r²SCAN", "program": "dft", "energy_above_hull_meV_per_atom": 0, "magnetic_order": "none"}, "notes_on_the_results": {"notes": ["The Born charges, as means over directions and each element's atoms, are 0.69 for Cu, 2.29 for Cd, 2.82 for Ge and −1.62 for S."]}, "run_times": {"this_property": ["r²SCAN DFPT Γ-point phonons, permittivity and Born charges with their ground state (16 atoms, 72 k-points, 1,440-point k-mesh for the field's response in a reduced basis): 12 min on 16 vCPUs (AMD EPYC)."]}}